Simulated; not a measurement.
{"formula": "PrCu4Al8", "space_group": "I4/mmm", "property": "vacancy", "of": {"defect": "Al vacancy", "site": ["Al", "8j", 0.2774, 0.5, 0], "charge": 0}, "method": {"name": "r²SCAN supercell, relaxed in a fixed cell", "program": "our DFT code", "known_error": "In 25 pure metals the vacancy's energy was 0.3 eV from the measured one on average and up to 1.1 eV off; no alloy or metallic compound was checked, and of magnetic compounds only two oxides, whose O vacancies were 0.3 and 0.9 eV too high."}, "notes": ["It is in a supercell of 52 atoms that repeats every 10.2 Å.", "The 4f electrons of Pr are held in the core, so their moments are left out, and their number can't change beside a vacancy.", "In the compound the chemical potential of Al is at most its element's, and wherever it is lower, the vacancy costs less by as much.", "An element's sites are numbered in the order in which the structure lists them.", "The remaining notes are on the crystal's structure and ground state.", "Pr is calculated as trivalent, with its 4f electrons held in the core, so their moment and levels are left out. Its PAW file is pslibrary's, regenerated with an added f projector that was set by agreement with VASP."], "values": {"formation_energy_with_its_atom_put_in_its_element_eV": 0.73, "the_same_with_no_atom_moved_eV": 0.91, "element_as": "fcc Al (space group Fm-3m)", "change_of_net_moment_without_4f_moments_muB": 0.0}, "structure": {"cell": {"a": 8.807, "c": 5.136}, "sites": [["Pr", "2a", 0, 0, 0], ["Cu", "8f", 0.25, 0.25, 0.25], ["Al", "8i", 0.3495, 0, 0], ["Al", "8j", 0.2774, 0.5, 0]], "relaxed_in": "r²SCAN", "starting_structure": "a calculated one from the Materials Project"}, "ground_state": {"method": "r²SCAN", "program": "our DFT code", "energy_above_hull_meV_per_atom": 1, "magnetic_order_without_4f_moments": "none"}, "notes_on_the_results": {"notes": ["Of the sites that DFT relaxed, the cheapest is Al2. The energy with no atom moved is rough, since it adds the gain by relaxing as found on the relaxation's coarser k-points.", "Relaxing moves the nearest atoms: 4 Cu by 0.02 Å outwards; 6 Al by 0.12 Å inwards on average.", "The final run's finer k-points raised the vacancy's energy by 0.19 eV, which is included. A learned potential (PET-OMat) gave DFT its first guesses, and found no other low minimum by pushing the atoms around this vacancy. Also relaxed: Al1, 0.10 eV higher (its largest move is Al's 0.13 Å)."]}, "run_times": {"this_property": ["The learned potential PET-OMat, relaxations of a supercell with a vacancy (51 atoms, 2 defect positions): 39 s on 16 vCPUs (AMD EPYC).", "Our DFT code, r²SCAN relaxation in a fixed cell, 3 runs (3×3×3 k-mesh, 4 steps): from 29 s (51 atoms) to 42 s (52 atoms) on 16 vCPUs (AMD EPYC), summing to 1.8 min.", "Our DFT code, r²SCAN single point, 9 runs: from 10 s (13 atoms, 768 k-points) to 95 s (51 atoms, 192 k-points) on 16 vCPUs (AMD EPYC), summing to 7.0 min.", "Our DFT code, r²SCAN single point (13 atoms, 108 k-points): 10 s on 4 vCPUs (AMD EPYC).", "Together these used 2.5 vCPU-hours.", "Its runs, timed or not, include those on the perfect crystal, but not any shared ones behind its element's energy."]}}